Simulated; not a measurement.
{"formula": "InP", "crystal": "InP", "space_group": "F-43m", "property": "how much a point defect lowers the lattice thermal conductivity", "of": {"defect": "C on In's site", "site": "4a (0, 0, 0)", "charge": -1, "unpaired_electrons": 0, "guest's_distance_from_that_site_in_r²SCAN_Å": 0.9, "masses_amu": {"C": 12.0, "In": 114.8}, "1e20_per_cm3_as_percent_of_the_atoms": 0.26}, "series": ["Defects on In's site in InP, at a charge of −1, as scatterers of heat", "C on In's site in InP, at each charge, as a scatterer of heat", "C on In's site in different crystals, at a charge of −1, as a scatterer of heat"], "method": {"programs": "VASP 6.6.1 for the forces, phono3py 4.13 for three-phonon scattering and the Boltzmann equation, FourPhonon 1.3 for four-phonon scattering, and our own scripts for the sum over the three lowest branches, isotope scattering (by Tamura's formula), relaxations, force constants and T-matrix", "steps": ["The defect's spin and starting structure were taken from a separate search of ours in VASP, among several structures. By that search's energies in r²SCAN+rVV10, set against HSE06's band edges, this is its stable charge for Fermi levels from 1.25 to 1.42 eV above the valence-band top, in a gap of 1.42 eV.", "It was relaxed in r²SCAN in supercells of 64 and 216 sites, and from r²SCAN's structure in HSE06 and in PBEsol in 64, each at that method's own lattice constants, in a uniform background charge. Since one k-point can distort a defect in the small supercell, r²SCAN relaxed it there with 4 symmetric ones, and the force that one alone then leaves was taken out of the other two methods' relaxations. Its distances and stretching constants are given for the large supercell in r²SCAN, and for the small one in the other two.", "In each of those, force constants were calculated for the guest and its first neighbours, and for any far-moved or spin-bearing atoms and their neighbours, by moves of ±0.02 Å, with symmetry used for equivalent atoms. In r²SCAN's small supercell that was done for the nearest 20 atoms, out to about the second neighbours, and every method takes the outer ones' part from there. HSE06 and PBEsol take the change from the small supercell to the large one from r²SCAN. Further out, to about 12 Å, the change in the force constants comes from the defect's strain and the pure crystal's third-order constants.", "Each phonon's rate of scattering is the T-matrix's, which holds to all orders for one defect in an endless crystal (after Mingo and others, 2010). It's averaged over the defect's orientations, multiplied by the concentration, and added to the phonon's other rates. A rate that is given for a frequency is a weighted mean over the phonons within about 12% of it, each scaled to it as the fourth power (or within about 20% and as the square, for the pure crystal's). So near a sharp resonance it can be far from the rate at that very frequency. Mass and bonds interfere, so their separate parts don't add up to the whole. A resonance here is a frequency at which one scattering channel's phase shift rises through an odd multiple of π/2, where that channel scatters as strongly as it can. It may be sharp or very broad, and is counted only if the shift goes on by at least 0.1π before it falls back. The shifts are found with the crystal's spectrum smoothed over about 0.2% of its highest frequency, so a resonance that needs a sharper feature of that spectrum, such as a flat band's edge, isn't counted. In 200 tests on coarser grids of frequencies and wavevectors, 96% gave the same result within 3%. In the others the lowest resonance moved by up to 60%, or was found on only one grid.", "The pure crystal was relaxed in each method, at 0 K and with no thermal expansion. HSE06's was relaxed in r²SCAN with the hybrid's change in the forces and stress added, as found in a supercell of 64 atoms.", "Its harmonic force constants come from moving each atom by ±0.02 Å, in r²SCAN in a supercell of 216 atoms. HSE06's and PBEsol's are those, plus the method's own difference from r²SCAN in 64 atoms. Each supercell has one k-point, away from Γ, and a cutoff of 420 eV. The host's In has its d shell in the PAW core. The dipoles' long-range part has VASP's Born charges in PBEsol, and the electronic permittivity in r²SCAN from our DFT code. It's multiplied by 1.01 in HSE06 and 0.87 in PBEsol, as fitted to their distant force constants.", "Its third- and fourth-order constants were fitted to the forces in small, randomly shaken supercells, in r²SCAN and in PBEsol. HSE06 has no fit of its own. It takes r²SCAN's, with the third order multiplied by 1.04, the ratio of the two methods' cubic forces in one shaken supercell.", "The conductivity is the lattice's alone, with three-phonon, four-phonon and natural isotope scattering, and is a mean over directions unless one is named. Relaxation times were summed over a mesh of 29,791 wavevectors, except in the three lowest branches, which our own script summed over 6,000 distinct ones that crowd towards Γ. There the three- and four-phonon rates are interpolated, with the three-phonon ones near Γ calculated on meshes two and four times as fine. For longer waves than were calculated, both are taken to fall as the square of the frequency. What the full solution of the Boltzmann equation adds to the relaxation times' result was taken from a mesh of 9,261 wavevectors, and the tunnelling between branches was added."], "known_error": "This method missed our pass mark against measurements at 300 K. For 11 impurities that give few free carriers, r²SCAN's added thermal resistivity is typically off by a factor of 1.6, either way, where the mark was 1.5. The worst three are off by 2.5 to 3, and the conductivity itself typically by 22%. Of 21 pairs of their samples that differ clearly, 15 are in the right order. A twelfth impurity gave no result. It's much worse for dopants that give free carriers. For five in Si, 3C-SiC and GaN, the measured added resistivity is typically four times r²SCAN's, and can be far more, probably because the carriers' own scattering is left out. So these values aren't those of a crystal with that many free carriers. The change in the force constants is cut off beyond the nearest atoms, in every method alike. Against r²SCAN's own forces for a frozen sound wave, on ten dopants, that put the bonds' part of the scattering off by about 10% in the middle of the acoustic band, and by a typical factor of 1.5 (2.7 at worst) at the lowest frequencies tested, either way. Against published calculations of 12 defects, r²SCAN's added resistivity is within 40% for nine. For three shallow dopants it's about two to four times smaller than theirs, which we haven't explained."}, "results": {"r²SCAN": {"mean_conductivity_at_300_K_without_free_carriers_W_per_m_K": {"pure": 63.4, "1e17 per cm³": 63.0, "1e18 per cm³": 59.7, "1e19 per cm³": 43.1, "1e20 per cm³": 19.8, "1e21 per cm³": 7.99}, "defects_per_cm3_that_lower_it_by": {"a tenth": 1.9e+18, "half": 2.8e+19}, "with_1e20_defects_per_cm3": {"fall_at_300_K_percent": 69, "added_thermal_resistivity_at_300_K_m_K_per_kW": 35, "conductivity_at_300_K_with_part_of_the_scattering_W_per_m_K": {"the change of mass alone": 33.9, "the change of the bonds alone": 20.3}, "other_conductivities_W_per_m_K": {"at 200 K": {"pure": 114, "with_defects": 27.3}, "at 400 K": {"pure": 41.8, "with_defects": 15.9}, "at 600 K": {"pure": 23.1, "with_defects": 11.5}, "with boundaries that limit free paths to 20 nm, at 300 K": {"pure": 5.05, "with_defects": 3.13}, "with boundaries that limit free paths to 100 nm, at 300 K": {"pure": 14.2, "with_defects": 5.93}, "with boundaries that limit free paths to 1000 nm, at 300 K": {"pure": 36.9, "with_defects": 10.9}}, "below_which_half_of_the_heat_is_carried_by_relaxation_times_at_300_K": {"frequency_THz": {"pure": 1.5}, "free_path_nm": {"pure": 620}}, "mean_scattering_rates_of_phonons_at_300_K_per_ns": {"0.5 THz": {"by_their_mass_alone": 0.039, "in_the_pure_crystal": 1.2}, "1 THz": {"by_their_mass_alone": 0.68, "in_the_pure_crystal": 5.0}, "1.5 THz": {"by_their_mass_alone": 4.1, "in_the_pure_crystal": 5.9}, "2 THz": {"by_their_mass_alone": 17, "in_the_pure_crystal": 20}}}, "lowest_resonance": {"frequency_THz": 3.1}, "the_guest's_neighbours": [{"to": "3 P", "distance_Å": 1.83, "stretching_constant_eV_per_Å2": 10.3}, {"to": "1 P", "distance_Å": 3.29, "stretching_constant_eV_per_Å2": 0.5}], "In's_neighbours_in_the_pure_crystal": [{"to": "4 P", "distance_Å": 2.58, "stretching_constant_eV_per_Å2": 5.6}], "principal_stiffnesses_against_moving_that_atom_alone_eV_per_Å2": {"C": [3.3, 20.2, 20.2], "In in the pure crystal": [9.1, 9.1, 9.1]}}, "HSE06": {"mean_conductivity_at_300_K_without_free_carriers_W_per_m_K": {"pure": 70.2, "1e17 per cm³": 69.7, "1e18 per cm³": 66.0, "1e19 per cm³": 47.4, "1e20 per cm³": 21.5, "1e21 per cm³": 8.6}, "defects_per_cm3_that_lower_it_by": {"a tenth": 1.8e+18, "half": 2.7e+19}, "with_1e20_defects_per_cm3": {"fall_at_300_K_percent": 69, "added_thermal_resistivity_at_300_K_m_K_per_kW": 32, "conductivity_at_300_K_with_part_of_the_scattering_W_per_m_K": {"the change of mass alone": 36.9, "the change of the bonds alone": 22.2}, "other_conductivities_W_per_m_K": {"at 200 K": {"pure": 124, "with_defects": 29.5}, "at 400 K": {"pure": 46.4, "with_defects": 17.3}, "at 600 K": {"pure": 26.5, "with_defects": 12.6}, "with boundaries that limit free paths to 20 nm, at 300 K": {"pure": 5.17, "with_defects": 3.25}, "with boundaries that limit free paths to 100 nm, at 300 K": {"pure": 14.8, "with_defects": 6.24}, "with boundaries that limit free paths to 1000 nm, at 300 K": {"pure": 39.8, "with_defects": 11.7}}, "below_which_half_of_the_heat_is_carried_by_relaxation_times_at_300_K": {"frequency_THz": {"pure": 1.6}, "free_path_nm": {"pure": 690}}, "mean_scattering_rates_of_phonons_at_300_K_per_ns": {"0.5 THz": {"by_their_mass_alone": 0.035, "in_the_pure_crystal": 1.1}, "1 THz": {"by_their_mass_alone": 0.59, "in_the_pure_crystal": 4.9}, "1.5 THz": {"by_their_mass_alone": 3.5, "in_the_pure_crystal": 4.6}, "2 THz": {"by_their_mass_alone": 14, "in_the_pure_crystal": 17}}}, "lowest_resonance": {"frequency_THz": 3.1}, "the_guest's_neighbours": [{"to": "3 P", "distance_Å": 1.83, "stretching_constant_eV_per_Å2": 10.4}, {"to": "1 P", "distance_Å": 3.27, "stretching_constant_eV_per_Å2": 0.4}], "In's_neighbours_in_the_pure_crystal": [{"to": "4 P", "distance_Å": 2.56, "stretching_constant_eV_per_Å2": 5.8}], "principal_stiffnesses_against_moving_that_atom_alone_eV_per_Å2": {"C": [3.7, 21.4, 21.4], "In in the pure crystal": [9.4, 9.4, 9.4]}}, "PBEsol": {"mean_conductivity_at_300_K_without_free_carriers_W_per_m_K": {"pure": 52.4, "1e17 per cm³": 52.1, "1e18 per cm³": 49.2, "1e19 per cm³": 35.4, "1e20 per cm³": 17.0, "1e21 per cm³": 7.1}, "defects_per_cm3_that_lower_it_by": {"a tenth": 1.7e+18, "half": 2.8e+19}, "with_1e20_defects_per_cm3": {"fall_at_300_K_percent": 68, "added_thermal_resistivity_at_300_K_m_K_per_kW": 40, "conductivity_at_300_K_with_part_of_the_scattering_W_per_m_K": {"the change of mass alone": 30.1, "the change of the bonds alone": 17.2}, "other_conductivities_W_per_m_K": {"at 200 K": {"pure": 97.6, "with_defects": 23.7}, "at 400 K": {"pure": 34.2, "with_defects": 13.5}, "at 600 K": {"pure": 18.5, "with_defects": 9.55}, "with boundaries that limit free paths to 20 nm, at 300 K": {"pure": 4.65, "with_defects": 2.85}, "with boundaries that limit free paths to 100 nm, at 300 K": {"pure": 12.4, "with_defects": 5.15}, "with boundaries that limit free paths to 1000 nm, at 300 K": {"pure": 30.6, "with_defects": 9.19}}, "below_which_half_of_the_heat_is_carried_by_relaxation_times_at_300_K": {"frequency_THz": {"pure": 1.4}, "free_path_nm": {"pure": 630}}, "mean_scattering_rates_of_phonons_at_300_K_per_ns": {"0.5 THz": {"by_their_mass_alone": 0.045, "in_the_pure_crystal": 1.5}, "1 THz": {"by_their_mass_alone": 0.8, "in_the_pure_crystal": 4.5}, "1.5 THz": {"in_the_pure_crystal": 9.6}, "2 THz": {"by_their_mass_alone": 27, "in_the_pure_crystal": 27}}}, "lowest_resonance": {"frequency_THz": 2.8}, "the_guest's_neighbours": [{"to": "3 P", "distance_Å": 1.83, "stretching_constant_eV_per_Å2": 10.3}, {"to": "1 P", "distance_Å": 3.21, "stretching_constant_eV_per_Å2": 0.2}], "In's_neighbours_in_the_pure_crystal": [{"to": "4 P", "distance_Å": 2.57, "stretching_constant_eV_per_Å2": 5.6}], "principal_stiffnesses_against_moving_that_atom_alone_eV_per_Å2": {"C": [2.9, 20.5, 20.5], "In in the pure crystal": [8.9, 8.9, 8.9]}}}, "structure": {"host": {"cell_in_Å": {"r²SCAN": {"a": 5.947}, "HSE06": {"a": 5.922}, "PBEsol": {"a": 5.932}}, "sites_in_r²SCAN": [["In", "4a", 0.0, 0.0, 0.0], ["P", "4c", 0.25, 0.25, 0.25]], "starting_structure": "a measured one from the Crystallography Open Database"}, "the_guest's_place_in_r²SCAN_as_fractions_of_the_cell": [0.087, 0.913, 0.087], "nearby_atoms_in_r²SCAN_in_Å_from_the_guest_with_x_along_a_and_y_in_the_plane_of_a_and_b": [["C", 0.0, 0.0, 0.0], ["P", 0.76, 1.47, 0.77], ["P", 0.76, -0.77, -1.47], ["P", -1.48, -0.76, 0.76], ["P", -1.9, 1.89, -1.89], ["In", 2.45, 0.45, 2.45], ["In", -0.46, -2.45, 2.45], ["In", 2.45, -2.45, -0.45], ["In", 2.26, 3.29, -0.55], ["In", -0.55, -2.26, -3.29], ["In", 2.26, 0.55, -3.29], ["In", -0.55, 3.29, 2.26], ["In", -3.3, -2.26, -0.56], ["In", -3.3, 0.56, 2.26], ["P", 1.01, -1.01, 3.99], ["P", 3.99, -1.01, 1.01], ["P", 1.01, -3.99, 1.01]]}, "notes": {"on all the methods": ["These values are for this defect alone, spread at random, with no clusters or precipitates. The higher concentrations may be far more than the crystal can dissolve.", "A charged defect comes with free carriers or with other defects that balance its charge, and their own scattering is left out, as is any heat that carriers conduct. For a shallow dopant, the free carriers can scatter more than the dopant does.", "The charge's pull on the ions is included only within the supercell. In 16 tests in r²SCAN, carrying it on to 11 Å by Coulomb's law typically raised the added resistivity by about 10% (from −4 to +21%), so it's probably a little low here, unless other charges screen that pull. The rates at the lowest frequencies typically rose by half, and at most nearly threefold, while some others fell. In 56 more tests it moved the lowest resonance by over 10% in about a tenth, and at most by a factor of two.", "In r²SCAN the guest has moved 0.9 Å off the site of the In that it replaces, so it isn't a plain substitution.", "Spin–orbit coupling is left out.", "In r²SCAN, the added resistivity at 1e20 per cm³ changes by 2.2% without the finest mesh of wavevectors, by relaxation times, and by 10% if the second neighbours' own force constants come from the strain alone.", "The pure crystal's own force constants and scattering rates were calculated once beforehand, in 161 core-hours, which the runs below leave out.", "VASP prints its BRMIX warning once in a charged cell's first, rough run, since that starts from neutral atoms' density. That one is harmless."], "on PBEsol": ["Force constants that should be equal differ from their mean by up to 0.33 eV/Å², or 3.4% of a host atom's stiffness, so they are rough.", "Left free, it lost some of the symmetry of r²SCAN's structure in the small supercell, but gained under 1 meV by that. The single k-point lacks that symmetry too and is the likely cause, so it was relaxed again with the symmetry held, and that is the structure used."]}, "run_times": ["r²SCAN relaxation in VASP, 3 runs (64 to 216 atoms): 522 to 1,590 s each on 32 vCPUs (AMD EPYC).", "r²SCAN relaxation in VASP (64 atoms): 74 s on 16 vCPUs (AMD EPYC).", "r²SCAN force constants in VASP, 3 runs (64 atoms): 586 to 2,167 s each on 16 vCPUs (AMD EPYC, Intel Xeon).", "the change in the force constants, and the supercell's stability, 7 runs: 1 to 2 s each on 4 vCPUs (AMD EPYC, Intel Xeon).", "r²SCAN force constants in VASP, 5 runs (216 atoms): 1,022 to 1,587 s each on 32 vCPUs (AMD EPYC, Intel Xeon).", "the T-matrix, and the Boltzmann equation in phono3py, 3 runs: 302 to 369 s each on 16 vCPUs (AMD EPYC, Intel Xeon).", "the scattering's phase shifts, for any resonances, 3 runs: 75 to 80 s each on 16 vCPUs (AMD EPYC).", "HSE06 relaxation in VASP (64 atoms): 596 s on 16 vCPUs (AMD EPYC).", "HSE06 force constants in VASP, 5 runs (64 atoms): 1,070 to 2,451 s each on 16 vCPUs (AMD EPYC).", "PBEsol relaxation in VASP, 2 runs (64 atoms): 73 to 92 s each on 16 vCPUs (AMD EPYC).", "PBEsol force constants in VASP, 2 runs (64 atoms): 426 to 691 s each on 16 vCPUs (Intel Xeon)."]}